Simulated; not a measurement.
{"formula": "Cu2BeSnSe4", "space_group": "I-4", "property": "lattice thermal conductivity", "of": {"temperature_K": 300}, "method": {"name": "the phonons' Boltzmann equation with three-phonon, four-phonon and isotope scattering, and wave-like tunnelling between branches, on forces from r²SCAN", "program": "The DFT code, phono3py 4.13 and FourPhonon 1.3, with our own scripts for the force constants", "known_error": "In our test of r²SCAN near 300 K on 44 crystals that are bonded in three dimensions, it lay typically 13% above single crystals' measured values and 50% above polycrystals', and one in ten was off by a factor of 2."}, "notes": ["The crystal is taken as perfectly ordered, and any mixing of its elements on one kind of site, as in a solid solution, would usually lower the conductivity, and greatly if their masses differ widely.", "The conductivity is a mean over directions, for the perfect lattice as it is at 0 K, whether or not that survives to this temperature.", "The force constants were fitted to the forces in 178 randomly displaced supercells, with Born charges found by perturbation theory with r²SCAN.", "The strongest bonds set the cubic forces' share, which says little of a loosely held atom.", "The carriers' medians are weighted by the heat that each mode carries, and that of the free path needn't be the product of the other two. These medians follow whichever modes still carry the heat, so more scattering can raise them.", "Branches are counted from the lowest at each wavevector.", "The phonons' mesh has 1,210 wavevectors, and a listed mode's share of the heat is that of all its equivalent wavevectors together. The modes nearest Γ also stand for the longer waves that the mesh misses, so their shares, and those of the lowest frequencies, depend on the mesh.", "Tunnelling between branches is in the conductivity, and is left out of the shares of the heat and of the medians.", "The grains' walls are taken to scatter every phonon. The values by axis within one grain have the bulk crystal's tunnelling.", "An element's sites are numbered in the order in which the structure lists them.", "Wavevectors q are in the reciprocal axes of the conventional cell.", "The values leave out spin–orbit coupling.", "The remaining notes are on the crystal's structure and ground state.", "r²SCAN puts Cu's and Ag's filled d levels too high, so such a compound's gap is typically 0.6 to 1.1 eV too narrow, and can close."], "structure": {"cell": {"a": 5.593, "c": 11.016}, "sites": [["Cu", "2a", 0, 0, 0], ["Cu", "2c", 0, 0.5, 0.25], ["Be", "2b", 0, 0, 0.5], ["Sn", "2d", 0, 0.5, 0.75], ["Se", "8g", 0.224, 0.2507, 0.3871]], "relaxed_in": "r²SCAN", "starting_structure": "a calculated one, made by putting other elements into a structure from the Materials Project or the Crystallography Open Database and relaxing it with the learned potential PET-OMat"}, "values": {"conductivity_W_per_m_K": 6.2, "conductivity_by_axis_W_per_m_K": {"a": 6.2, "b": 6.2, "c": 6.4}, "isotopically_pure_conductivity_W_per_m_K": 6.3, "conductivity_in_100_nm_grains_W_per_m_K": 2.8, "conductivity_by_axis_within_one_100_nm_grain_W_per_m_K": {"a": 3.0, "b": 3.0, "c": 2.6}, "frequency_below_which_heat_is_carried_in_100_nm_grains_cm-1": {"50%": 48, "90%": 81}, "percent_of_heat_by_the_lowest_three_branches_in_100_nm_grains": 82, "lattice_thermal_diffusivity_mm2_per_s": 3.5, "isochoric_heat_capacity_MJ_per_m3_K": 1.77, "heat_carriers": {"median_free_path_nm": 110, "median_speed_km_per_s": 2.2, "median_lifetime_ps": 41, "percent_of_heat_capacity_that_carries_half_the_heat": 0.45}, "frequency_below_which_heat_is_carried_cm-1": {"50%": 35, "90%": 61}, "percent_of_heat_by_frequency_cm-1": {"0 to 20": 20, "20 to 30": 23, "30 to 40": 15, "40 to 50": 17, "50 to 60": 15, "60 to 70": 3, "70 to 80": 3, "over 80": 5}, "percent_of_heat_by_branch": {"1": 36, "2": 32, "3": 23, "4": 1, "5": 2, "6": 2, "7 to 24": 4}, "modes_that_carry_the_most_heat": [{"branch": 3, "at": "q = (1/11, 0, 0)", "equivalent_wavevectors": 4, "frequency_cm-1": 22, "speed_km_per_s": 4.1, "lifetime_ps": 120, "percent_of_heat": 4.8}, {"branch": 2, "at": "q = (1/11, 0, 0)", "equivalent_wavevectors": 4, "frequency_cm-1": 15, "speed_km_per_s": 2.6, "lifetime_ps": 270, "percent_of_heat": 4.2}, {"branch": 1, "at": "q = (1/11, 0, 1/5)", "equivalent_wavevectors": 8, "frequency_cm-1": 15, "speed_km_per_s": 1.9, "lifetime_ps": 280, "percent_of_heat": 4.1}, {"branch": 3, "at": "q = (1/11, 0, 1/5)", "equivalent_wavevectors": 8, "frequency_cm-1": 36, "speed_km_per_s": 4.2, "lifetime_ps": 46, "percent_of_heat": 3.4}, {"branch": 1, "at": "q = (1/11, 0, 0)", "equivalent_wavevectors": 4, "frequency_cm-1": 14, "speed_km_per_s": 2.6, "lifetime_ps": 210, "percent_of_heat": 3.3}, {"branch": 3, "at": "q = (0, 0, 1/5)", "equivalent_wavevectors": 2, "frequency_cm-1": 25, "speed_km_per_s": 4.1, "lifetime_ps": 140, "percent_of_heat": 3.0}, {"branch": 1, "at": "q = (0, 0, 1/5)", "equivalent_wavevectors": 2, "frequency_cm-1": 16, "speed_km_per_s": 2.5, "lifetime_ps": 330, "percent_of_heat": 2.8}, {"branch": 2, "at": "q = (0, 0, 1/5)", "equivalent_wavevectors": 2, "frequency_cm-1": 16, "speed_km_per_s": 2.5, "lifetime_ps": 330, "percent_of_heat": 2.8}], "heat_capacity_weighted_anharmonic_linewidth_percent_of_frequency": 1.9, "cubic_forces_at_classical_thermal_displacements_percent_of_harmonic": 21, "four_phonon_percent_of_heat_carrying_phonons_scattering": 15, "tunnelling_percent_of_conductivity": 2}, "ground_state": {"method": "r²SCAN", "program": "dft", "energy_above_hull_meV_per_atom": 18, "magnetic_order": "none"}, "notes_on_the_results": {"notes": ["The conductivity would be 19% higher without four-phonon scattering, and 1% lower in the relaxation-time approximation.", "Our own correction for the longest sound waves, which phono3py's mesh samples poorly, gives 16% of the conductivity.", "Tunnelling isn't calculated again for the mean values without four-phonon scattering, with one isotope of each element and in grains, but is held at 0.10 W/(m K).", "By the fitted force constants, the lowest optical mode at Γ is 66 cm⁻¹, moving the atoms mostly perpendicular to c, with 52% of its kinetic energy on Cu (32% on Cu1 and 20% on Cu2) and 37% on Se; and the lowest mode of the waves that double the cell, at q = (1/2, 1/2, 0), is 53 cm⁻¹, moving the atoms mostly perpendicular to c, with 40% of its kinetic energy on Se, 33% on Cu (28% on Cu2) and 27% on Sn.", "A separate calculation of its harmonic spectrum, by frozen waves, found no imaginary mode at its own wavevectors."]}, "run_times": {"this_property": ["Drawing of randomly displaced supercells: 2 s on 4 vCPUs (AMD EPYC).", "r²SCAN single point, 182 runs: from 16 s (24 atoms, 32 k-points) to 83 s (40 atoms, 60 k-points) on 16 vCPUs (AMD EPYC), summing to 1.7 h.", "r²SCAN DFPT permittivity and Born charges with their ground state (8 atoms, 245 k-points, further k-points of its own for the field's response): 88 s on 16 vCPUs (AMD EPYC).", "phono3py and FourPhonon, phonon Boltzmann transport with three-phonon scattering and randomly sampled four-phonon processes, after a fit of force constants to given forces (8 atoms, 1,210 three-phonon q-points): 3.2 min on 16 vCPUs (AMD EPYC).", "Together these used 28 vCPU-hours."]}}